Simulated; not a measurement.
{"formula": "K3PmY2Se6", "space_group": "C2/m", "property": "refractive index and optical absorption", "method": {"name": "r²SCAN+rVV10 by independent particles, moved to HSE06's gap, without excitons, local fields, phonons or spin–orbit coupling", "program": "our DFT code", "known_error": "We have no test with 4f electrons held in the core, and in our tests on 54 other crystals with direct gaps over 1.2 eV, it missed the refractive index measured below the gap by 3% on average."}, "notes": ["The 4f electrons of Pm are held in the core, so every transition from or to them is missing, and the real crystal can absorb light below these onsets.", "The onsets share the error of HSE06's gap. In our tests on six semiconductors with 4f electrons in the core, HSE06's gap was narrower than the measured one, mostly an edge of absorption, by 0.35 eV on average and by up to 0.6.", "Coordinates of k are in the reciprocal axes of the conventional cell.", "The remaining notes are on the crystal's structure and ground state.", "Pm is calculated as trivalent, with its 4f electrons held in the core, so their moment and levels are left out. Its PAW file is pslibrary's, regenerated with an added f projector that was set by agreement with VASP.", "The gap in r²SCAN+rVV10 is usually too narrow, but the 4f levels that are left out, above all Pr's and Tb's, can really lie inside a wide gap, and make the real one narrower still."], "values": {"refractive_index_at_long_wavelengths": 2.27, "electronic_permittivity": 5.15, "refractive_index_at_589_nm": 2.41, "refractive_index_at_589_nm_by_polarisation": {"perpendicular to the ab plane": 2.3, "along b": 2.47, "along a": 2.47}, "birefringence_at_long_wavelengths": 0.122, "birefringence_at_589_nm": 0.168, "abbe_number": 11, "onset_of_direct_absorption_at_1_per_μm_eV": 3.47, "onset_above_band_gap_eV": 0.75, "onset_of_direct_absorption_at_10_per_μm_eV": 3.58, "direct_absorption_at_589_nm_per_μm": 0, "efficiency_of_an_ideal_solar_cell_0.5_μm_thick_by_direct_absorption_percent": 1.2}, "structure": {"cell": {"a": 7.297, "b": 12.64, "c": 7.941, "beta": 107.85}, "sites": [["K", "2a", 0, 0, 0], ["K", "4g", 0, 0.3347, 0], ["Pm", "2d", 0, 0.5, 0.5], ["Y", "4h", 0, 0.1669, 0.5], ["Se", "4i", 0.2305, 0, 0.7094], ["Se", "8j", 0.2397, 0.3304, 0.7098]], "relaxed_in": "r²SCAN+rVV10", "starting_structure": "a calculated one from the Alexandria database"}, "ground_state": {"method": "r²SCAN+rVV10", "program": "our DFT code", "energy_above_hull_meV_per_atom": 2, "magnetic_order_without_4f_moments": "none"}, "notes_on_the_results": {"notes": ["Every transition is moved up by 0.52 eV, which makes the least direct gap 3.21 eV, as in HSE06. The band gap in HSE06 is 2.72 eV, and without phonons nothing is absorbed between the two.", "The transition across r²SCAN+rVV10's least direct gap, at a point near k = (0, 0.85, 0), is forbidden or nearly so: its Kane energy 2|p|²/m is under 0.01 eV. The first transition at that point whose mean Kane energy is 1 eV or more lies 0.44 eV higher.", "The polarisations' onsets lie close together: their spread, from where one reaches 1 per μm to where all do, is 0.08 eV.", "Up to 10 eV, the mean ε₂, smoothed by 0.1 eV, has peaks of 9.1 at 4.0 eV, 7.8 at 6.4 eV and 8.3 at 7.5 eV.", "Sunlight (AM1.5G) offers 3.8 mA/cm² above the band gap of 2.72 eV, of which a film 500 nm thick on a mirror, with no reflection at its front, absorbs 0.5 by direct transitions. With only the radiative loss of a perfect absorber with that gap, a film's efficiency would be 1.2%. With so indirect a gap a real film also absorbs with a phonon's help, as silicon does, and could be far more efficient."]}, "run_times": {"this_property": ["Our DFT code, HSE06 single point with band energies (12 atoms, 30 k-points, bands at 6 k-points): 10 min on 16 vCPUs (Intel Xeon).", "Our DFT code, r²SCAN+rVV10 single point with independent-particle optics (12 atoms, 60 k-points, 30-point k-mesh for the optics, 155 bands, k·p interpolation between the k-points): 3.1 min on 4 vCPUs (Intel Xeon).", "Our DFT code, r²SCAN+rVV10 single point with independent-particle optics (12 atoms, 60 k-points, 1 k-point for the optics, 42 empty bands): 66 s on 4 vCPUs (Intel Xeon).", "Together these used 3.0 vCPU-hours."]}}